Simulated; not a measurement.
{"formula": "NiPt12Ga3", "space_group": "P4/mmm", "property": "altermagnetism and spin splitting", "method": {"name": "r²SCAN", "program": "dft", "known_error": "Its classing of a given order agreed with a second analysis for all 137 antiferromagnets in our tests, so it is as sure as the calculated order and structure."}, "notes": ["In the calculated order, spins are opposed in all of the Ni–Ni pairs at 3.90 Å and in none at 5.52 Å. The real crystal's pattern can be another.", "The values leave out spin–orbit coupling.", "The remaining notes are on the crystal's structure and ground state.", "r²SCAN can give a metal moments that are too large, or that the real one lacks, and can choose the wrong order."], "values": {"is_altermagnet": false, "largest_spin_moment_within_a_sphere_μB": 1.14}, "structure": {"cell": {"a": 3.903, "c": 15.539}, "sites": [["Ni", "1a", 0, 0, 0], ["Pt", "1c", 0.5, 0.5, 0], ["Pt", "1d", 0.5, 0.5, 0.5], ["Pt", "2h", 0.5, 0.5, 0.248], ["Pt", "4i", 0, 0.5, 0.1223], ["Pt", "4i", 0, 0.5, 0.3739], ["Ga", "1b", 0, 0, 0.5], ["Ga", "2g", 0, 0, 0.2494]], "relaxed_in": "r²SCAN", "starting_structure": "a calculated one from the Alexandria database"}, "ground_state": {"method": "r²SCAN", "program": "dft", "energy_above_hull_meV_per_atom": 36, "magnetic_order": "antiferromagnetic"}, "notes_on_the_results": {"notes": ["It isn't an altermagnet, since a translation takes one spin's atoms to the other's, which makes the two spins' bands the same at every k-point. None of the orders that were searched is one."]}}